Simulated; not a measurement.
{"formula": "SrO", "space_group": "Fm-3m", "property": "relaxed structure and ground state", "method": {"name": "r²SCAN+rVV10", "program": "dft", "in_general": "The crystal is relaxed with density functional theory in a plane-wave PAW code, using r²SCAN+rVV10, with spin. That is r²SCAN, a meta-GGA functional, with the nonlocal rVV10 term for dispersion forces. DFT starts from a learned potential's guess (PET-MAD or PET-OMat) where that lies near the starting structure, and from the starting structure too where the guess goes far. A few collinear magnetic orders are tried wherever a moment survives, and the relaxation keeps the starting symmetry unless such an order lowers it. All this is at 0 K, for perfectly ordered crystals, without zero-point energy, spin–orbit coupling or a Hubbard U."}, "values": {"volume_Å3_per_atom": 16.98, "density_g_per_cm3": 5.07, "formation_energy_eV_per_atom": -3.043, "cohesive_energy_eV_per_atom": 5.44, "band_gap_eV": 3.75, "least_direct_gap_eV": 3.82, "magnetic_order": "none"}, "structure": {"cell": {"a": 5.14}, "sites": [["Sr", "4a", 0, 0, 0], ["O", "4b", 0.5, 0.5, 0.5]], "relaxed_in": "r²SCAN+rVV10", "starting_structure": "a measured one from the Crystallography Open Database", "before_relaxation": {"space_group": "Fm-3m", "cell": {"a": 5.143}, "sites": [["Sr", "4a", 0, 0, 0], ["O", "4b", 0.5, 0.5, 0.5]]}}, "measured": ["Measured at 298 K: a = 5.161 Å (Verbraeken et al., Journal of Materials Chemistry, 2009; COD 7200689). The relaxed volume is 1.2% smaller.", "The calculation began from the structure of COD 7102430 (Hayward, Chemical Communications, 2004, doi:10.1039/b312792c)."], "notes_on_the_results": {"notes": ["Relaxed SrO: space group Fm-3m, 2 atoms in the primitive cell, 16.98 Å³ per atom, 5.07 g/cm³", "Neighbours: Sr has 6 O at 2.57 Å [SrO₆ octahedron]. O has 6 Sr at 2.57 Å. The shortest Sr–Sr distance is 3.63 Å.", "Formation energy: −3.043 eV per atom, from fcc Sr (space group Fm-3m, ferromagnetic in r²SCAN+rVV10, unlike the real metal; the moments lower it by about 8 meV per atom) and O₂ molecules.", "Magnetism: no moments survive from a start with parallel spins.", "Band gap (r²SCAN+rVV10): 3.75 eV, indirect, from Γ to X. The least direct gap is 3.82 eV, at X."]}, "run_times": {"this_calculation": ["r²SCAN+rVV10 single point, 2 runs (2 atoms): 2 s (10×10×10 k-mesh) and 3 s (7×7×7 k-mesh, spin-polarised) on 4 vCPUs (Intel Xeon).", "r²SCAN+rVV10 relaxation (2 atoms, 7×7×7 k-mesh, 5 steps): 5 s on 4 vCPUs (Intel Xeon).", "r²SCAN+rVV10 single point with band energies, 2 runs (2 atoms, 7×7×7 k-mesh): 2 s (bands at 72 k-points) and 2 s (bands at 5 k-points) on 4 vCPUs (Intel Xeon).", "Together these used 56 vCPU-seconds."]}}